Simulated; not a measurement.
{"material": "amorphous SiO₂/largely crystalline HfO₂ with an oxide layer of Zr, at 3.6×10¹⁴ cations/cm²", "family": "thinner and thicker dipole layers between amorphous silica and largely crystalline hafnia", "design": {"dopant": "Zr", "codopant": null, "share": 50, "cations": 4}, "added_cations_1e14_per_cm2": {"Zr": 3.63}, "method": "Learned potentials made this structure. NEP89 quenched the two films, and PET-MAD relaxed them, and then, with every mass set to 25 u, melted the middle of the stack at 5000 K, held it at 3200 K for 4.5 ps, cooled it to 1400 K in 9 ps and then to 100 K, and relaxed it. r²SCAN at 500 eV (PAW, Γ point, dipole correction) then relaxed it for up to 12 steps, towards 0.12 eV/Å. Atoms tagged 0 stayed where the potentials put them, and those tagged 2 moved as one body. The undoped stacks' and crystalline oxides' values were calculated beforehand in the DFT code, with the same PAW files. A threshold shift is the vacuum step of a blank, which is the same stack with a layer of HfO₂, less this stack's. The blank's layer has as many cations as this one. What HSE06 adds to the blank is taken from a blank with eight. No cell was tested for whether bonds still join the silica to the hafnia.", "check_against_measurements": "At this dose the method failed its check. With La, Al and Y, mean shifts from the blank were 0.165 V off, where predicting no shift gives 0.166, though the three came out in the measured order. From the stack with no layer, which wasn't the check's zero, they were 0.05 V off. The measured values were interpolated or scaled from other doses, and the other elements and quantities are unchecked at this one. No measured shift was compared for Zr.", "limits": "There is no silicon channel, gate metal or fixed charge, and the layer was put at the interface by hand. The potentials have no explicit long-range electrostatics. PET-MAD's energies favour large dipoles more than r²SCAN's do, so it probably exaggerates differences between layers. The slab's free faces can set its gap. The melt's height is fixed by an assumed volume for each oxide, which the added thickness mostly repeats.", "note": "This is one small glass. Its step scatters from glass to glass by 0.6 to 1.2 V, depending on the layer, so only the mean of many is a prediction. A state's shares are as the DFT code divides it among the atoms, and another division would give other shares.", "zero_of_the_shifts": "The blank only adds HfO₂ to HfO₂, which should shift nothing, yet its vacuum step lies 0.21 ± 0.05 V from that of the stack with no layer, for an unknown cause. So the zero of these shifts is unsure by about that much, and those from the blank were mostly more negative than the measured ones. This layer's mean shift is negative from the blank and positive from the stack with no layer, so the calculation doesn't show which way it moves a threshold.", "threshold_shift_of_all_cells_V": {"mean": -0.005, "standard_error": 0.066, "cells": 126, "mean_from_the_stack_with_no_layer": 0.207}, "r2SCAN": {"vacuum_step_hafnia_less_silica_eV": -1.747, "slab_gap_eV": 3.992, "highest_filled_state_shares": {"O": 0.96, "Si": 0.0, "Hf": 0.04, "Zr": 0.0}, "lowest_empty_state_shares": {"O": 0.36, "Si": 0.02, "Hf": 0.32, "Zr": 0.3}, "threshold_shift_V": 0.404, "largest_force_left_eV_per_angstrom": 0.068, "dopants": {"Zr": {"effective_coordination_number": 5.09, "oxygen_bond_angstrom": 2.082, "share_of_its_oxygens_on_Si": 0.33, "share_of_its_oxygens_on_Hf": 0.67}}, "Si_O_Si_bridges": 41, "oxygens_on_one_Si": 14, "O_O_bonds": 0}, "structure_from_the_learned_potentials": {"cell_angstrom": [10.5, 10.5, 28.0], "elements": "O O O O O Si Si O Si Si Si O Si Si O O O Si O Si Si O O Si Si Si O O O O O Si O O O O O O O O Si O O O Si O O O O O O O O Si O O O Si Si O Si Si Si O Si O Si O O O O O Hf O O O Hf O Hf O O O O O O O Hf O O O Hf Hf O O O O Hf O O O O O O Hf Hf O Hf O Hf O O Hf O O Hf Hf O O Hf O Hf O Hf O Hf O Hf O O Hf O Hf O O Hf O O O O O O O Hf Hf Zr Zr O O O Zr O O O Zr O O", "tags": "101011000000111100101101001100010011001110100001010111001011010010110110211222221212112212212221212111111112222111222112211211122212121221211211111111111111", "positions_angstrom": [[9.892, 7.18, 10.491], [6.463, 9.793, 5.304], [8.799, 6.061, 12.567], [7.145, 3.904, 5.685], [4.599, 6.587, 11.104], [9.344, 0.727, 9.066], [5.062, 9.721, 6.142], [4.737, 3.018, 6.228], [2.286, 0.317, 6.222], [1.471, 7.931, 7.491], [6.609, 5.971, 8.577], [3.157, 4.156, 7.958], [3.738, 5.221, 11.225], [9.763, 5.766, 11.298], [1.298, 8.21, 9.123], [4.593, 3.873, 10.715], [5.326, 6.929, 8.202], [5.747, 4.28, 6.42], [0.785, 7.168, 13.884], [3.699, 2.698, 7.418], [0.23, 8.563, 10.312], [4.102, 1.351, 11.284], [3.79, 0.089, 5.586], [3.099, 4.09, 19.033], [8.681, 3.822, 6.253], [6.807, 9.943, 8.571], [9.911, 9.889, 9.798], [5.324, 9.72, 11.98], [4.597, 8.189, 6.032], [6.177, 4.528, 7.97], [0.676, 4.201, 8.597], [3.969, 2.462, 10.141], [8.748, 3.639, 7.873], [8.982, 10.395, 5.365], [0.595, 5.144, 11.97], [6.918, 5.966, 10.135], [1.889, 9.407, 6.933], [8.011, 6.479, 7.856], [9.781, 2.126, 9.781], [7.695, 0.731, 9.045], [2.132, 4.191, 9.203], [4.516, 2.015, 8.637], [4.984, 4.846, 16.556], [9.978, 0.842, 7.581], [9.97, 1.032, 5.965], [5.452, 10.163, 7.681], [8.366, 7.775, 5.542], [2.374, 2.778, 9.994], [2.732, 6.909, 7.238], [0.714, 8.942, 11.861], [0.962, 0.732, 5.357], [1.309, 9.919, 14.315], [1.889, 3.118, 14.414], [0.509, 8.755, 13.492], [9.45, 2.54, 5.606], [2.49, 1.681, 7.095], [6.852, 7.726, 12.093], [7.912, 9.303, 5.883], [6.747, 9.192, 11.449], [6.581, 9.014, 9.85], [9.066, 6.73, 6.597], [6.166, 6.415, 11.484], [4.341, 6.862, 6.893], [4.889, 5.607, 5.988], [4.88, 0.656, 12.501], [9.337, 5.275, 5.915], [9.731, 3.634, 9.15], [4.183, 0.508, 13.945], [0.046, 7.358, 6.927], [2.529, 5.422, 10.154], [9.203, 4.631, 10.291], [7.828, 9.237, 7.517], [9.584, 9.41, 21.156], [1.992, 7.483, 17.724], [9.748, 2.352, 19.065], [0.197, 0.661, 20.877], [6.916, 7.66, 22.247], [5.764, 2.41, 22.686], [4.325, 2.408, 21.167], [2.956, 9.402, 22.629], [1.708, 0.34, 17.721], [0.512, 5.911, 22.692], [10.276, 4.924, 14.851], [5.765, 5.914, 22.686], [9.981, 9.345, 19.022], [8.556, 4.28, 17.056], [6.916, 4.161, 22.252], [2.955, 5.905, 22.64], [4.43, 9.472, 19.053], [0.198, 4.159, 20.88], [9.581, 2.411, 21.159], [0.154, 7.596, 18.26], [2.919, 0.659, 20.681], [5.445, 4.158, 20.87], [2.956, 2.401, 22.645], [7.684, 4.774, 14.771], [9.583, 5.911, 21.155], [3.896, 2.652, 18.98], [0.512, 2.408, 22.696], [10.039, 5.847, 18.964], [7.432, 2.124, 15.216], [4.992, 7.682, 16.982], [7.431, 9.244, 17.723], [3.521, 6.443, 17.091], [9.137, 6.552, 14.408], [2.675, 5.524, 15.497], [10.339, 0.605, 18.203], [5.446, 7.657, 20.861], [4.327, 5.907, 21.166], [2.922, 7.646, 20.681], [8.203, 2.414, 22.624], [6.075, 8.191, 18.57], [7.507, 7.173, 15.536], [6.858, 6.382, 18.408], [1.664, 7.656, 22.266], [1.663, 4.156, 22.272], [8.172, 4.16, 20.667], [5.228, 0.607, 17.122], [6.894, 5.548, 16.656], [8.172, 0.665, 20.667], [6.913, 0.661, 22.25], [9.413, 8.772, 14.016], [10.219, 4.001, 18.136], [8.203, 9.411, 22.617], [3.507, 3.615, 15.555], [0.072, 2.552, 16.608], [8.377, 9.066, 16.018], [2.92, 4.148, 20.688], [0.513, 9.408, 22.693], [4.329, 9.407, 21.158], [10.053, 1.522, 14.265], [1.665, 0.656, 22.268], [1.834, 4.139, 18.066], [0.2, 7.661, 20.872], [9.153, 3.239, 15.174], [5.765, 9.41, 22.68], [8.204, 5.914, 22.619], [3.113, 1.862, 16.374], [8.174, 7.658, 20.664], [5.059, 3.005, 14.581], [6.264, 1.525, 12.832], [5.443, 0.66, 20.865], [1.516, 5.175, 13.698], [3.63, 0.694, 18.259], [6.657, 3.609, 13.415], [1.252, 1.199, 15.308], [8.468, 2.887, 13.021], [9.798, 7.579, 16.512], [9.756, 0.004, 16.451], [8.27, 0.832, 13.406], [3.255, 5.013, 12.743], [6.145, 5.231, 12.548], [7.988, 10.13, 11.864], [5.642, 1.033, 15.285], [7.141, 10.16, 14.771], [3.902, 5.503, 18.919]]}, "structure_after_r2SCAN": {"cell_angstrom": [10.5, 10.5, 28.0], "elements": "O O O O O Si Si O Si Si Si O Si Si O O O Si O Si Si O O Si Si Si O O O O O Si O O O O O O O O Si O O O Si O O O O O O O O Si O O O Si Si O Si Si Si O Si O Si O O O O O Hf O O O Hf O Hf O O O O O O O Hf O O O Hf Hf O O O O Hf O O O O O O Hf Hf O Hf O Hf O O Hf O O Hf Hf O O Hf O Hf O Hf O Hf O Hf O O Hf O Hf O O Hf O O O O O O O Hf Hf Zr Zr O O O Zr O O O Zr O O", "tags": "101011000000111100101101001100010011001110100001010111001011010010110110211222221212112212212221212111111112222111222112211211122212121221211211111111111111", "positions_angstrom": [[9.874, 7.197, 10.475], [6.463, 9.793, 5.304], [8.8, 6.061, 12.546], [7.145, 3.904, 5.685], [4.598, 6.58, 11.129], [9.343, 0.732, 9.066], [5.062, 9.721, 6.142], [4.737, 3.018, 6.228], [2.286, 0.317, 6.222], [1.471, 7.931, 7.491], [6.609, 5.971, 8.577], [3.157, 4.156, 7.958], [3.745, 5.208, 11.221], [9.763, 5.78, 11.274], [1.299, 8.213, 9.121], [4.605, 3.872, 10.702], [5.326, 6.929, 8.202], [5.747, 4.28, 6.42], [0.783, 7.15, 13.883], [3.699, 2.698, 7.418], [0.229, 8.57, 10.306], [4.109, 1.36, 11.292], [3.79, 0.089, 5.586], [3.122, 4.078, 19.023], [8.681, 3.822, 6.253], [6.807, 9.943, 8.571], [9.914, 9.898, 9.798], [5.324, 9.71, 11.946], [4.597, 8.189, 6.032], [6.177, 4.528, 7.97], [0.676, 4.201, 8.597], [3.974, 2.462, 10.139], [8.748, 3.639, 7.873], [8.982, 10.395, 5.365], [0.605, 5.177, 11.94], [6.911, 5.962, 10.136], [1.889, 9.407, 6.933], [8.011, 6.479, 7.856], [9.784, 2.129, 9.78], [7.692, 0.734, 9.048], [2.132, 4.19, 9.201], [4.516, 2.015, 8.637], [4.973, 4.816, 16.542], [9.978, 0.842, 7.581], [9.97, 1.032, 5.965], [5.452, 10.163, 7.681], [8.366, 7.775, 5.542], [2.379, 2.783, 10.0], [2.732, 6.909, 7.238], [0.716, 8.928, 11.86], [0.962, 0.732, 5.357], [1.336, 9.882, 14.315], [1.896, 3.086, 14.391], [0.516, 8.735, 13.488], [9.45, 2.54, 5.606], [2.49, 1.681, 7.095], [6.847, 7.717, 12.101], [7.912, 9.303, 5.883], [6.752, 9.173, 11.437], [6.598, 8.996, 9.838], [9.066, 6.73, 6.597], [6.168, 6.402, 11.49], [4.341, 6.862, 6.893], [4.889, 5.607, 5.988], [4.897, 0.641, 12.486], [9.337, 5.275, 5.915], [9.732, 3.634, 9.146], [4.213, 0.48, 13.938], [0.046, 7.358, 6.927], [2.541, 5.42, 10.147], [9.2, 4.637, 10.279], [7.828, 9.237, 7.517], [9.586, 9.392, 21.141], [1.978, 7.412, 17.733], [9.773, 2.342, 19.052], [0.199, 0.642, 20.862], [6.917, 7.642, 22.232], [5.766, 2.392, 22.671], [4.326, 2.39, 21.152], [2.958, 9.384, 22.614], [1.72, 0.339, 17.697], [0.514, 5.893, 22.677], [10.273, 4.891, 14.807], [5.766, 5.896, 22.671], [10.004, 9.334, 19.014], [8.559, 4.245, 17.039], [6.918, 4.143, 22.237], [2.957, 5.887, 22.625], [4.43, 9.46, 19.037], [0.199, 4.141, 20.865], [9.583, 2.393, 21.144], [0.147, 7.571, 18.268], [2.921, 0.641, 20.666], [5.446, 4.14, 20.855], [2.958, 2.383, 22.63], [7.687, 4.75, 14.753], [9.585, 5.893, 21.14], [3.91, 2.637, 18.969], [0.514, 2.39, 22.681], [10.041, 5.815, 18.954], [7.446, 2.104, 15.193], [4.955, 7.678, 16.951], [7.42, 9.207, 17.721], [3.511, 6.409, 17.06], [9.137, 6.53, 14.389], [2.67, 5.502, 15.464], [10.352, 0.591, 18.193], [5.448, 7.639, 20.846], [4.329, 5.888, 21.151], [2.924, 7.628, 20.666], [8.205, 2.396, 22.609], [6.045, 8.161, 18.536], [7.524, 7.142, 15.543], [6.845, 6.359, 18.37], [1.666, 7.638, 22.25], [1.664, 4.137, 22.257], [8.174, 4.142, 20.652], [5.277, 0.598, 17.132], [6.898, 5.502, 16.637], [8.174, 0.646, 20.652], [6.915, 0.643, 22.235], [9.422, 8.768, 14.015], [10.228, 3.976, 18.108], [8.205, 9.393, 22.602], [3.524, 3.592, 15.509], [0.098, 2.534, 16.595], [8.378, 9.039, 16.026], [2.922, 4.13, 20.673], [0.515, 9.39, 22.678], [4.331, 9.389, 21.143], [10.064, 1.472, 14.274], [1.666, 0.638, 22.253], [1.856, 4.131, 18.057], [0.202, 7.643, 20.856], [9.168, 3.203, 15.157], [5.766, 9.392, 22.664], [8.206, 5.896, 22.604], [3.162, 1.836, 16.339], [8.176, 7.64, 20.649], [5.088, 2.982, 14.556], [6.286, 1.494, 12.814], [5.444, 0.642, 20.85], [1.516, 5.152, 13.677], [3.656, 0.685, 18.23], [6.682, 3.579, 13.387], [1.279, 1.169, 15.294], [8.499, 2.855, 13.025], [9.812, 7.569, 16.518], [9.745, -0.012, 16.459], [8.29, 0.791, 13.407], [3.258, 4.97, 12.735], [6.158, 5.213, 12.547], [7.994, 10.106, 11.858], [5.654, 1.014, 15.287], [7.154, 10.142, 14.779], [3.919, 5.493, 18.908]]}, "run_times": ["melt and quench of 2 cells with the learned potential PET-MAD, 64 runs (156 atoms): 1,876 to 5,556 s each on 4 vCPUs (AMD EPYC, Intel Xeon).", "r²SCAN relaxation, 128 runs (156 atoms): 100 to 693 s each on 16 vCPUs (AMD EPYC, Intel Xeon).", "HSE06 single point, 4 runs (156 atoms): 367 to 879 s each on 16 vCPUs (AMD EPYC, Intel Xeon)."]}